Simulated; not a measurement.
{"formula": "CaBi2O4", "space_group": "C2/m", "property": "band gap under pressure", "method": {"name": "r²SCAN, from cells of slightly less and more volume with the shape and atoms relaxed, at 0 K", "program": "dft", "known_error": "In our tests of r²SCAN on nine mostly stiff crystals without moments, the gap's dE/d ln V was on average 1.0 eV from the measured one and its dE/dP 7 meV per GPa, though a soft crystal's error per GPa can be many times that."}, "notes": ["The slopes leave out spin–orbit coupling, which can change them."], "caution": "Some of these results are doubtful; see the notes after them.", "values": {"gap_slope_with_pressure_meV_per_GPa": -29.9, "gap_slope_with_log_volume_eV": 1.38, "least_direct_gap_slope_with_log_volume_eV": null, "hydrostatic_bulk_modulus_GPa": 46.2}, "structure": {"cell": {"a": 11.241, "b": 3.519, "c": 6.653, "beta": 112.82}, "sites": [["Ca", "2a", 0, 0, 0], ["Bi", "4i", 0.2131, 0, 0.7294], ["O", "4i", 0.1831, 0, 0.3236], ["O", "4i", 0.368, 0, 0.0434]], "relaxed_in": "r²SCAN", "starting_structure": "a calculated one from the Alexandria database"}, "ground_state": {"method": "r²SCAN", "program": "dft", "energy_above_hull_meV_per_atom": 27, "band_gap_eV": 2.24, "band_gap_with_spin_orbit_eV": 2.17, "magnetic_order": "none"}, "notes_on_the_results": {"notes": ["With 2% less and more volume (steps of 0.02 in ln V), and the shape and atoms relaxed, the pressure changes by +0.98 and −0.87 GPa, which is a bulk modulus of 46.2 GPa. Each 1% of volume changes a by 0.42%, b by 0.10% and c by 0.35%, and the angles too.", "The r²SCAN gap changes by −26 meV when squeezed and by +29 meV when stretched, so dE/d ln V is 1.38 eV and dE/dP is −29.9 meV per GPa.", "The least direct gap changes by +13 meV when squeezed and by −1 meV when stretched. Those make no single slope. The squeezed side alone gives a dE/d ln V of −0.66 eV and the stretched side −0.04, and neither counts as a result.", "The remaining notes are on the crystal's structure and ground state.", "The crystal lies 27 meV per atom above another structure of this formula, one from the Materials Project in space group C2/c.", "Without spin–orbit coupling, a wide gap in r²SCAN of an oxide of Bi is typically within about 10% of the measured edge of absorption."]}, "run_times": {"this_property": ["r²SCAN relaxation in a fixed cell, 7 runs (7 atoms, 384 k-points): from 7 s (1 step) to 17 s (6 steps) on 16 vCPUs (AMD EPYC), summing to 85 s.", "r²SCAN single point with band energies, 3 runs (7 atoms, 80 k-points, bands at 86 k-points): 9 to 20 s each on 4 vCPUs (AMD EPYC), summing to 40 s.", "Together these used 25 vCPU-minutes."]}}